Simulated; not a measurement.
{"formula": "NbRh6Ir2", "space_group": "C2/m", "property": "electric field gradients and quadrupole couplings", "method": {"name": "r²SCAN", "program": "dft", "known_error": "These runs use's own PAW data, which differ from the ground state's."}, "notes": ["The gradients are for atoms at rest. Vzz is the tensor's principal value of largest size. A coupling is the size of eQVzz/h, for the isotope's tabulated quadrupole moment Q (Stone, IAEA, INDC(NDS)-0833, 2021). A site's number counts its element's sites in the structure's order.", "Spin–orbit coupling is left out, which can move the gradients at and beside Ir. In our tests it moved some heavy elements' by next to nothing, and Bi's in Bi₂Se₃ by over half."], "caution": "Some of these results are doubtful; see the notes after them.", "structure": {"cell": {"a": 8.608, "b": 3.843, "c": 8.153, "beta": 108.47}, "sites": [["Nb", "2a", 0, 0, 0], ["Rh", "4i", 0.0006, 0, 0.3293], ["Rh", "4i", 0.333, 0, 0.1118], ["Rh", "4i", 0.3362, 0, 0.4493], ["Ir", "4i", 0.3316, 0, 0.7743]], "relaxed_in": "r²SCAN", "starting_structure": "a calculated one from the Alexandria database"}, "values": {"sites": {"Nb": {"Vzz_1e21_V_per_m2": 2.18, "asymmetry": 0.38, "isotope": "93Nb", "quadrupole_coupling_size_MHz": 16.9, "highest_NQR_line_MHz": 2.78}, "Rh1": {"Vzz_1e21_V_per_m2": 1.45, "asymmetry": 0.29}, "Rh2": {"Vzz_1e21_V_per_m2": 1.32, "asymmetry": 0.38}, "Rh3": {"Vzz_1e21_V_per_m2": -1.18, "asymmetry": 0.44}, "Ir": {"Vzz_1e21_V_per_m2": -2.49, "asymmetry": 0.28, "Vzz_axis": "towards a neighbouring Rh", "isotope": "191Ir", "quadrupole_coupling_size_MHz": 49.1, "highest_NQR_line_MHz": 24.9}}}, "ground_state": {"method": "r²SCAN", "program": "dft", "energy_above_hull_meV_per_atom": 65, "magnetic_order": "none"}, "notes_on_the_results": {"notes": ["By Löwdin's projections in the DFT code, Ir's d orbitals hold 7.85 electrons, and dxy + dx²−y² − (dxz + dyz)/2 − dz² is +0.02, with z along the axis of Vzz. These counts move charge from anions to cations, so they compare only between sites with like neighbours, and to about 0.03 electron. A positive imbalance makes Vzz more positive, but uneven p orbitals, which aren't counted, often outweigh it.", "The gradient at Ir is less sure than the known error says.", "At Nb, Rh1, Rh2 and Rh3, a coarser mesh of k-points may change the gradient by up to a quarter, or by 0.04 × 10²¹ V/m² where it is small."]}, "run_times": {"this_property": ["r²SCAN single point with electric field gradients (9 atoms, 3,388 k-points): 1.7 min on 16 vCPUs (Intel Xeon).", "r²SCAN single point with electric field gradients on a coarser k-mesh as a check (9 atoms, 1,512 k-points): 2.4 min on 4 vCPUs (Intel Xeon).", "r²SCAN single point (9 atoms, 675 k-points): 13 s on 16 vCPUs (AMD EPYC).", "Together these used 40 vCPU-minutes."]}}